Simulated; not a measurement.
{"formula": "RbZnFe2Br8", "space_group": "C2/m", "property": "magnetic ground state among collinear orders", "method": {"name": "r²SCAN+U+rVV10 (U = 2.5 eV on Fe)", "program": "dft", "known_error": "On oxides and halides with a U in our tests, it told rightly whether a magnet has a net moment or is an antiferromagnet in 158 of 184, missed measured ordered moments by 0.3 μB on average, and gave an order to 10 of 11 that really have none. Its competing phases and elements may have used any of our builds. Put on one zero, their energies agreed within 0.13 meV per atom in nine of ten, but about one magnetic run in fifty ended in another state."}, "notes": ["The moments are spins alone, and a site's is that within a sphere whose radius is about 0.4 of its atom's shortest bond.", "A label such as Br1 counts that element's sites, in the structure's order."], "caution": "Some of these results are doubtful; see the notes after them.", "values": {"magnetic_order": "ferromagnetic", "kind_of_order_is_decided_in_this_method": false, "net_moment_μB_per_formula_unit": 9.0, "magnetisation_T": 0.28, "site_moments_μB": {"Fe": 3.71, "Br1": 0.11, "Br2": 0.09, "Br3": 0.08}, "spin_polarisation_at_fermi_level_percent": -100, "whole_band_gap_of_the_insulating_spin_eV": 3.59, "list_of_orders": [{"order": "parallel spins", "energy_meV_per_magnetic_atom": 0}, {"order": "spins opposed in none of the Fe–Fe pairs at 5.02 Å, all at 5.58 Å and none at 5.93 Å", "energy_meV_per_magnetic_atom": 0.3}, {"order": "spins opposed in none of the Fe–Fe pairs at 5.02 Å, none at 5.58 Å and half at 5.93 Å", "energy_meV_per_magnetic_atom": 6.4}, {"order": "spins opposed in none of the Fe–Fe pairs at 5.02 Å, all at 5.58 Å and half at 5.93 Å", "energy_meV_per_magnetic_atom": 7.8}, {"order": "spins opposed in all of the Fe–Fe pairs at 5.02 Å, none at 5.58 Å and none at 5.93 Å", "energy_meV_per_magnetic_atom": 9.0}]}, "structure": {"cell": {"a": 10.742, "b": 7.392, "c": 9.538, "beta": 99.85}, "sites": [["Rb", "2a", 0, 0, 0], ["Zn", "2c", 0, 0, 0.5], ["Fe", "4i", 0.3911, 0, 0.7128], ["Br", "4i", 0.2389, 0, 0.4952], ["Br", "4i", 0.3178, 0, 0.9325], ["Br", "8j", 0.0336, 0.2457, 0.7023]], "relaxed_in": "r²SCAN+U+rVV10 (U = 2.5 eV on Fe)", "starting_structure": "a calculated one from the Alexandria database"}, "ground_state": {"method": "r²SCAN+U+rVV10", "program": "dft", "energy_above_hull_meV_per_atom": 109}, "notes_on_the_results": {"notes": ["By their coarse meshes of k-points, the list's energies can be several meV off.", "The polarisation is averaged over about 0.1 eV, and is negative since it favours the minority spin.", "The magnetic order is undecided, since the lowest states are too close to rank with confidence. One of them has opposed spins and no net moment, and the values are for another.", "This is the lowest state found from 14 collinear starts. The list's distances and energies, per Fe, are from rougher runs with fewer k-points, on the structure relaxed from parallel spins. With the full k-points, and relaxed only where that promised a gain, the best other state lies 0.3 meV per Fe higher. The list leaves out further states, from +9.0 up.", "The electrons with a U may settle in several states, and this is the lowest that a search found in this cell. A run that starts from free atoms' orbitals, with high parallel spins, ends instead in another metallic state. That lies 3 meV per atom above the lowest state that a search of the orbitals finds, with both on a starting guess that a learned potential had relaxed and DFT hadn't.", "The ground state's Fermi level lies about 0.2 eV above a gap of about 0.5 eV, with 1 electron between them for every 12 atoms, and about 0.2 eV below a gap of about 1.3 eV, with 1 hole between them for every 12 atoms. It is a half-metal, with its gap in the majority spin.", "The crystal comes out as a metal with its U, which suits insulators: a U favours moments, and an order of charges or orbitals that would open a gap can be missed."]}}